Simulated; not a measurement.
{"formula": "BaIrPdGa2", "space_group": "P4/nmm", "property": "relaxed structure and formation energy", "method": {"name": "r²SCAN", "program": "our DFT code", "known_error": "On alloys and other crystals with few anions or none in our tests, it missed measured formation enthalpies by 0.05 eV per atom and volumes by 1.5% on average. Its competing phases and elements may have used any of our builds. Put on one zero, their energies agreed within 0.13 meV per atom in nine of ten, but about one magnetic run in fifty ended in another state."}, "notes": ["A learned potential took the relaxation's first steps, and DFT finished it. No distortion of lower symmetry was looked for, except any that an order of spins or orbitals brings, so the crystal may be unstable against one.", "The values with spin–orbit coupling rest on a further run, with no atom moved. All the others leave it out. In our tests on six compounds, our DFT code and VASP differed by 0.01 eV per atom on average in the coupling's effect on the formation energy.", "The hull is built from a list of measured and predicted phases of these elements, in the same method. Most of those were relaxed by a learned potential and then loosely by DFT, which in a few left the potential's cell as it was.", "In our tests the cohesive energies of 22 transition metals missed by 0.4 eV per atom on average, and a compound carries its elements' errors in proportion.", "The states at the Fermi level are averaged over about 0.1 eV.", "A label such as Ga1 counts that element's sites, in the structure's order.", "Our list of phases has no other structure of this formula, so none was compared."], "values": {"formation_energy_eV_per_atom": -0.618, "energy_above_hull_meV_per_atom": 75, "cohesive_energy_eV_per_atom": 4.41, "band_gap_eV": 0.0, "states_at_fermi_level_per_eV_per_atom": 0.53, "unenhanced_sommerfeld_coefficient_mJ_per_K2_per_mol_of_atoms": 1.26, "density_g_per_cm3": 9.28, "volume_Å3_per_atom": 20.59, "magnetic_order": "none", "formation_energy_with_spin_orbit_eV_per_atom": -0.606, "band_gap_with_spin_orbit_eV": 0.0, "states_at_fermi_level_with_spin_orbit_per_eV_per_atom": 0.54, "dimensions_of_bonding": 3, "is_polar": false, "nearest_neighbours_Å": {"Ir–Ga": 2.57, "Pd–Ga": 2.58, "Ba–Pd": 3.36}, "neighbours": {"Ba": "4 Pd at 3.36 Å, 8 Ga at 3.42 Å and 4 Ir at 3.46 Å", "Ir": "5 Ga (4 at 2.57 and 1 at 2.58 Å) and 4 Ba at 3.46 Å", "Pd": "4 Ga at 2.58 Å, 4 Pd at 3.19 Å and 4 Ba at 3.36 Å", "Ga1": "4 Ir at 2.57 Å, 4 Ga at 3.19 Å and 4 Ba at 3.42 Å", "Ga2": "1 Ir at 2.58 Å, 4 Pd at 2.58 Å and 4 Ba at 3.42 Å"}, "lowest_mixture_of_other_formulas": [{"formula": "BaIr2Ga2", "space_group": "Fddd", "share_of_atoms": 0.5, "formation_energy_eV_per_atom": -0.648, "structure_is_from": "OQMD"}, {"formula": "BaPd2Ga2", "space_group": "P2_1/c", "share_of_atoms": 0.5, "formation_energy_eV_per_atom": -0.739, "structure_is_by_analogy": true}], "energy_above_that_mixture_meV_per_atom": 75}, "structure": {"origin_choice": 2, "cell": {"a": 4.511, "c": 10.118}, "sites": [["Ba", "2c", 0.25, 0.25, 0.246], ["Ir", "2c", 0.25, 0.25, 0.6212], ["Pd", "2a", 0.75, 0.25, 0], ["Ga", "2b", 0.75, 0.25, 0.5], ["Ga", "2c", 0.25, 0.25, 0.8757]], "relaxed_in": "r²SCAN", "before_relaxation": {"source": "a calculated one from the Open Quantum Materials Database", "space_group": "P4/nmm", "origin_choice": 2, "cell": {"a": 4.532, "c": 10.311}, "sites": [["Ba", "2c", 0.25, 0.25, 0.248], ["Ir", "2c", 0.25, 0.25, 0.6227], ["Pd", "2a", 0.75, 0.25, 0], ["Ga", "2b", 0.75, 0.25, 0.5], ["Ga", "2c", 0.25, 0.25, 0.8741]]}}, "notes_on_the_results": {"notes": ["The formation energy is relative to bcc Ba, fcc Ir, fcc Pd (ferromagnetic in r²SCAN, unlike the real metal; the moments lower that metal by about 10 meV per Pd atom) and α-Ga.", "No lower state came from starting with parallel or opposed spins."]}, "run_times": {"relaxation_and_ground_state": ["The learned potential PET-MAD, first guess at the structure, which DFT may not use (10 atoms): 8 s on 4 vCPUs (AMD EPYC).", "Our DFT code, r²SCAN single point, 8 runs (10 atoms): from 15 s (196 k-points, light settings) to 42 s (192 k-points, spin-polarised, light settings) on 4 vCPUs (Intel Xeon), summing to 3.3 min.", "Our DFT code, r²SCAN single point, 4 runs (20 atoms, spin-polarised, light settings): from 9 s to 29 s (both of those: 98 k-points) on 16 vCPUs, summing to 66 s.", "Our DFT code, r²SCAN relaxation (10 atoms, 196 k-points, 6 steps): 8 s on 16 vCPUs (Intel Xeon).", "Our DFT code, r²SCAN single point with band energies (10 atoms, 216 k-points, bands at 121 k-points): 19 s on 16 vCPUs (Intel Xeon).", "Our DFT code, r²SCAN single point with density of states (10 atoms, 147 k-points, 1,176-point k-mesh for the density of states): 9 s on 16 vCPUs (Intel Xeon).", "Our DFT code, r²SCAN+SOC single point with density of states (10 atoms, 147 k-points, 1,176-point k-mesh for the density of states): 32 s on 16 vCPUs (Intel Xeon).", "Together these used 50 vCPU-minutes."]}}